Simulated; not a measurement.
{"formula": "CuGe2P3", "space_group": "Cc", "property": "second-order optical susceptibility", "method": {"name": "r²SCAN perturbation theory to third order, for the electrons at low frequency with the ions held", "program": "The DFT code, with our own scripts for the figures over directions", "known_error": "The error of these figures isn't known, since our tests against measurement counted no such run."}, "notes": ["The response has local fields but no excitons, and keeps r²SCAN's own gap, which is about 0.4 eV on its k-mesh, though a mesh can miss the band edges.", "Copper's filled 3d levels lie too high in r²SCAN, which often makes the gap far too narrow, so the electrons' response may be several times too large."], "caution": "Some of these results are doubtful; see the notes after them.", "structure": {"cell": {"a": 6.535, "b": 11.348, "c": 6.549, "beta": 109.2}, "sites": [["Cu", "4a", 0, 0.0843, 0], ["Ge", "4a", 0.0035, 0.2477, 0.4945], ["Ge", "4a", 0.4824, 0.0823, 0.493], ["P", "4a", 0.1103, 0.078, 0.3638], ["P", "4a", 0.1195, 0.2469, 0.8781], ["P", "4a", 0.1354, 0.4179, 0.3748]], "relaxed_in": "r²SCAN", "starting_structure": "a calculated one from the Alexandria database"}, "values": {"powder_d_pm_per_V": null, "largest_d_with_pump_and_harmonic_polarised_alike_pm_per_V": null}, "ground_state": {"method": "r²SCAN", "program": "dft", "energy_above_hull_meV_per_atom": 0, "magnetic_order": "none"}, "notes_on_the_results": {"notes": ["This run failed a check, so its figures are only in these notes, as calculated, and aren't given as values. In r²SCAN the gap is only 0.18 eV, under our limit of 0.3 eV, below which a response of third order may be far off. In r²SCAN the least direct gap is only 0.61 eV, under our limit of 0.7 eV, below which a response of third order depends strongly on the gap, and may not be converged.", "d = χ⁽²⁾/2 in pm/V, with x along a, y along b and z normal to both: d₁₂ = +187, d₁₁ = −179, d₃₂ = −177, d₃₃ = +156, d₃₁ = −133, d₁₃ = −20.5, and symmetry gives the rest.", "Kurtz and Perry's root mean square over orientations, as for a powder, is 196 pm/V. With the pump and its harmonic polarised alike, d reaches 298 pm/V, at θ = 68° from z and φ = 118° from x.", "The electrons' refractive index at low frequency is 3.895 for light polarised at θ = 68° from z and φ = 0° from x; 3.973 along b; 4.094 at θ = 22° from z and φ = 180° from x (x lies along a, and z is normal to a and b). Miller's ratio, the powder's d over the cube of the mean susceptibility of 14.9, is 0.059 pm/V. The run bounds its own numerical error at 0.31 pm/V in an entry of d.", "The remaining notes are on the crystal's structure and ground state.", "In r²SCAN, a gap as narrow as this crystal's is often half the real one, or less."]}, "run_times": {"this_property": ["r²SCAN DFPT Raman tensors and χ⁽²⁾ with their ground state (12 atoms, 4×4×4 k-mesh, 441-point k-mesh for the density and further k-points of its own for the field's response): 54 min on 16 vCPUs (AMD EPYC)."]}}